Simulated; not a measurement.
{"material": "amorphous SiO₂/largely crystalline HfO₂ with an oxide layer of 75% Ca and 25% Sr", "family": "dipole layers between amorphous silica and largely crystalline hafnia", "design": {"dopant": "Sr", "codopant": "Ca", "share": 75}, "added_cations_1e14_per_cm2": {"Ca": 5.44, "Sr": 1.81}, "method": "Learned potentials made this structure. NEP89 quenched the two films, and PET-MAD relaxed them, and then, with every mass set to 25 u, melted the middle of the stack at 5000 K, held it at 3200 K for 4.5 ps, cooled it to 1400 K in 9 ps and then to 100 K, and relaxed it. r²SCAN at 500 eV (PAW, Γ point, dipole correction) then relaxed it for up to 12 steps, towards 0.12 eV/Å. Atoms tagged 0 stayed where the potentials put them, and those tagged 2 moved as one body. The undoped stacks' and crystalline oxides' values were calculated beforehand in the DFT code, with the same PAW files. A threshold shift is the vacuum step of a blank, which is the same stack with a layer of HfO₂, less this stack's.", "check_against_measurements": "This method missed its check: for six elements, differences between mean shifts were 0.32 V off, where 0.25 was allowed and predicting no change gives 0.44. That supports a large change's direction, and not its size. The other quantities are unchecked. No measured shift was compared for Ca. Measured with Sr alone, in other stacks: the most negative of five caps of unknown dose (Kirsch et al., Applied Physics Letters, 2008), whose shifts were 0.25 to 0.6 V in size (Sivasubramani et al., VLSI Symposium 2007).", "limits": "There is no silicon channel, gate metal or fixed charge, and the layer was put at the interface by hand. The potentials have no explicit long-range electrostatics. PET-MAD's energies favour large dipoles more than r²SCAN's do, so it probably exaggerates differences between layers. The slab's free faces can set its gap. The melt's height is fixed by an assumed volume for each oxide, which the added thickness mostly repeats.", "note": "This is one small glass. Its step scatters from glass to glass by 0.6 to 1.2 V, depending on the layer, so only the mean of many is a prediction. A state's shares are as the DFT code divides it among the atoms, and another division would give other shares.", "zero_of_the_shifts": "The blank only adds HfO₂ to HfO₂, which should shift nothing, yet its vacuum step lies 0.26 ± 0.05 V from that of the stack with no layer, for an unknown cause. So the zero of these shifts is unsure by about that much, and those from the blank were mostly more negative than the measured ones.", "threshold_shift_of_all_cells_V": {"mean": -0.994, "standard_error": 0.088, "cells": 128, "mean_from_the_stack_with_no_layer": -0.729}, "r2SCAN": {"vacuum_step_hafnia_less_silica_eV": -0.837, "slab_gap_eV": 3.704, "highest_filled_state_shares": {"Si": 0.0, "O": 0.94, "Hf": 0.03, "Ca": 0.03, "Sr": 0.0}, "lowest_empty_state_shares": {"Si": 0.02, "O": 0.5, "Hf": 0.42, "Ca": 0.04, "Sr": 0.02}, "threshold_shift_V": -0.43, "largest_force_left_eV_per_angstrom": 0.12, "dopants": {"Ca": {"effective_coordination_number": 4.37, "oxygen_bond_angstrom": 2.31, "share_of_its_oxygens_on_Si": 0.44, "share_of_its_oxygens_on_Hf": 0.6}, "Sr": {"effective_coordination_number": 5.99, "oxygen_bond_angstrom": 2.556, "share_of_its_oxygens_on_Si": 0.73, "share_of_its_oxygens_on_Hf": 0.64}}, "Si_O_Si_bridges": 41, "oxygens_on_one_Si": 14, "O_O_bonds": 0}, "structure_from_the_learned_potentials": {"cell_angstrom": [10.5, 10.5, 29.0], "elements": "Si O Si O O O O O O Si O O Si O O O Si O O O Si O O O Si O O O O O Si O Si Si Si Si Si Si O O O O O Si Si O O O Si O O Si O Si Si O O Si O Si O O O O Si O O O O O Si O O O O Hf O O O O Hf O O Hf O Hf Hf O O O O O Hf O Hf O Hf O Hf Hf Hf O Hf O Hf O Hf O Hf O O Hf O O Hf O Hf O O O O O O Hf Hf Hf Hf O O O O Hf O O O O O O O O O Hf O O O Ca Ca Ca Ca Ca O Sr O O O O Sr O O Ca", "tags": "1101011001111011100000001111101011110001110010010010100110011011100100011222211212221212111121121112121222112221121122111211122112222222111122121111111111111111", "positions_angstrom": [[7.74, 2.744, 14.812], [2.457, 2.22, 18.003], [9.562, 9.841, 6.667], [2.193, 1.666, 12.121], [8.583, 8.67, 6.059], [6.356, 3.342, 15.295], [0.905, 3.989, 14.046], [3.155, 3.699, 8.222], [9.185, 4.072, 5.962], [3.955, 5.597, 11.664], [2.219, 0.32, 9.898], [8.27, 9.756, 10.19], [7.788, 8.243, 9.85], [2.905, 9.26, 7.955], [4.042, 9.085, 10.44], [5.376, 3.362, 9.716], [2.645, 9.294, 9.574], [1.441, 1.63, 7.658], [7.373, 2.01, 6.142], [2.531, 6.176, 7.672], [7.741, 3.559, 6.593], [5.068, 5.57, 7.952], [2.299, 7.861, 5.732], [6.284, 1.317, 8.413], [1.388, 1.351, 10.8], [1.34, 2.856, 9.993], [8.268, 0.489, 12.437], [2.711, 4.866, 12.544], [6.453, 7.893, 10.764], [8.574, 0.166, 7.684], [10.358, 4.575, 15.217], [7.752, 3.458, 8.249], [5.067, 8.356, 11.524], [6.7, 2.668, 9.266], [7.257, 1.751, 12.105], [7.132, 0.227, 16.207], [7.122, 0.737, 7.157], [2.515, 6.272, 6.055], [0.587, 4.054, 7.678], [10.32, 0.968, 10.881], [5.72, 1.434, 12.367], [3.408, 5.491, 10.117], [2.121, 0.061, 5.754], [1.067, 1.28, 6.089], [0.094, 7.799, 10.917], [4.037, 5.784, 5.578], [10.129, 0.573, 5.755], [1.39, 8.324, 10.015], [3.575, 5.255, 8.506], [0.416, 9.106, 7.179], [8.984, 3.739, 15.186], [7.108, 8.424, 6.758], [10.169, 9.082, 11.875], [5.492, 5.781, 6.392], [1.964, 9.177, 6.629], [5.44, 9.034, 12.948], [0.604, 4.563, 16.614], [1.657, 3.068, 8.394], [7.347, 8.009, 8.318], [2.593, 4.218, 14.13], [7.802, 2.926, 13.147], [6.373, 9.893, 6.599], [4.06, 7.151, 12.038], [0.566, 6.573, 11.815], [9.247, 10.336, 11.352], [0.985, 2.749, 5.38], [1.237, 5.369, 5.506], [7.612, 2.262, 10.595], [6.233, 7.219, 6.126], [6.572, 4.59, 6.066], [0.334, 4.105, 6.077], [9.183, 7.39, 10.131], [9.79, 10.158, 18.603], [2.236, 8.233, 21.8], [0.473, 3.3, 23.615], [3.985, 7.12, 22.086], [5.731, 5.713, 21.601], [7.472, 1.801, 20.048], [4.668, 9.714, 18.745], [7.49, 0.493, 23.552], [3.588, 9.397, 16.948], [3.981, 3.304, 23.613], [0.48, 0.491, 23.557], [3.979, 1.869, 22.088], [4.037, 1.625, 20.078], [0.485, 7.117, 22.093], [9.076, 1.566, 18.839], [7.477, 3.303, 23.611], [5.466, 2.365, 18.201], [5.273, 6.319, 15.044], [0.265, 7.348, 19.939], [10.213, 2.029, 17.27], [9.228, 4.452, 23.188], [7.447, 0.759, 17.698], [5.747, 7.779, 19.036], [2.224, 0.456, 21.603], [9.307, 5.586, 19.438], [0.751, 4.995, 19.445], [5.864, 0.794, 19.294], [2.227, 4.452, 23.188], [2.288, 0.852, 19.454], [5.729, 2.984, 21.793], [9.037, 7.649, 15.788], [3.978, 5.744, 23.554], [0.475, 1.866, 22.086], [3.992, 8.552, 23.615], [5.847, 8.232, 14.902], [7.637, 6.865, 19.957], [5.73, 4.454, 23.182], [7.485, 8.552, 23.612], [5.736, 8.236, 21.791], [2.213, 6.475, 19.227], [9.081, 3.764, 18.846], [9.228, 5.712, 21.607], [0.915, 3.422, 18.158], [7.575, 7.202, 14.439], [9.238, 9.705, 23.184], [9.239, 8.234, 21.799], [5.325, 8.043, 17.01], [3.704, 8.475, 15.087], [2.844, 0.411, 15.914], [0.49, 8.549, 23.62], [5.584, 5.9, 18.155], [4.15, 6.195, 16.703], [9.042, 8.596, 19.425], [7.481, 1.868, 22.082], [5.738, 9.702, 23.183], [7.159, 9.284, 19.45], [2.713, 7.449, 17.488], [5.733, 0.46, 21.601], [7.476, 5.745, 23.56], [7.485, 7.119, 22.087], [3.982, 0.493, 23.556], [2.226, 2.98, 21.803], [9.234, 0.459, 21.596], [2.222, 5.708, 21.605], [5.234, 4.788, 12.091], [7.995, 1.196, 15.214], [3.99, 7.153, 19.976], [7.609, 9.188, 15.972], [0.479, 5.741, 23.565], [2.237, 9.702, 23.188], [5.541, 0.104, 15.815], [9.227, 2.987, 21.794], [0.52, 1.879, 19.861], [0.577, 4.406, 11.738], [4.353, 2.293, 16.335], [6.625, 5.138, 13.805], [4.265, 2.778, 11.448], [0.642, 0.149, 16.523], [9.11, 7.165, 17.858], [3.854, 0.444, 13.714], [3.478, 2.931, 14.281], [2.82, 5.391, 15.204], [10.08, 6.121, 14.864], [2.022, 9.875, 18.241], [1.641, 7.423, 14.126], [3.088, 4.965, 18.241], [0.016, 8.792, 15.388], [5.047, 4.132, 19.447]]}, "structure_after_r2SCAN": {"cell_angstrom": [10.5, 10.5, 29.0], "elements": "Si O Si O O O O O O Si O O Si O O O Si O O O Si O O O Si O O O O O Si O Si Si Si Si Si Si O O O O O Si Si O O O Si O O Si O Si Si O O Si O Si O O O O Si O O O O O Si O O O O Hf O O O O Hf O O Hf O Hf Hf O O O O O Hf O Hf O Hf O Hf Hf Hf O Hf O Hf O Hf O Hf O O Hf O O Hf O Hf O O O O O O Hf Hf Hf Hf O O O O Hf O O O O O O O O O Hf O O O Ca Ca Ca Ca Ca O Sr O O O O Sr O O Ca", "tags": "1101011001111011100000001111101011110001110010010010100110011011100100011222211212221212111121121112121222112221121122111211122112222222111122121111111111111111", "positions_angstrom": [[7.725, 2.994, 14.69], [2.291, 2.532, 17.817], [9.562, 9.841, 6.667], [2.156, 1.716, 12.108], [8.583, 8.67, 6.059], [6.333, 3.581, 15.155], [0.866, 4.241, 13.951], [3.155, 3.699, 8.222], [9.185, 4.072, 5.962], [3.94, 5.75, 11.62], [2.174, 0.377, 9.874], [8.233, 9.811, 10.19], [7.775, 8.293, 9.846], [2.905, 9.26, 7.955], [4.054, 9.207, 10.373], [5.376, 3.38, 9.728], [2.632, 9.363, 9.559], [1.441, 1.63, 7.658], [7.373, 2.01, 6.142], [2.531, 6.176, 7.672], [7.741, 3.559, 6.593], [5.068, 5.57, 7.952], [2.299, 7.861, 5.732], [6.284, 1.317, 8.413], [1.354, 1.405, 10.791], [1.324, 2.903, 9.983], [8.258, 0.571, 12.44], [2.687, 5.023, 12.454], [6.434, 7.944, 10.743], [8.574, 0.166, 7.684], [10.302, 4.882, 15.078], [7.752, 3.458, 8.249], [5.057, 8.484, 11.466], [6.688, 2.673, 9.261], [7.259, 1.839, 12.083], [7.073, 0.518, 16.085], [7.122, 0.737, 7.157], [2.515, 6.272, 6.055], [0.587, 4.054, 7.678], [10.286, 1.031, 10.843], [5.72, 1.562, 12.362], [3.397, 5.564, 10.086], [2.121, 0.061, 5.754], [1.067, 1.28, 6.089], [0.08, 7.885, 10.903], [4.037, 5.784, 5.578], [10.129, 0.573, 5.755], [1.388, 8.391, 10.014], [3.575, 5.255, 8.506], [0.416, 9.106, 7.179], [8.92, 4.066, 15.027], [7.108, 8.424, 6.758], [10.154, 9.166, 11.861], [5.492, 5.781, 6.392], [1.964, 9.177, 6.629], [5.425, 9.208, 12.852], [0.538, 4.893, 16.478], [1.657, 3.068, 8.394], [7.347, 8.009, 8.318], [2.555, 4.432, 14.038], [7.82, 3.074, 13.03], [6.373, 9.893, 6.599], [4.017, 7.308, 11.975], [0.548, 6.668, 11.805], [9.216, 10.41, 11.338], [0.985, 2.749, 5.38], [1.237, 5.369, 5.506], [7.624, 2.26, 10.553], [6.233, 7.219, 6.126], [6.572, 4.59, 6.066], [0.334, 4.105, 6.077], [9.177, 7.459, 10.122], [9.672, 10.52, 18.455], [2.093, 8.636, 21.629], [0.33, 3.703, 23.444], [3.842, 7.522, 21.916], [5.588, 6.116, 21.43], [7.311, 2.221, 19.881], [4.558, 10.076, 18.578], [7.346, 0.896, 23.381], [3.447, 9.667, 16.839], [3.838, 3.707, 23.442], [0.336, 0.894, 23.387], [3.836, 2.272, 21.917], [3.894, 2.008, 19.908], [0.342, 7.52, 21.922], [8.929, 1.921, 18.701], [7.334, 3.705, 23.44], [5.334, 2.705, 18.028], [5.254, 6.6, 14.99], [0.145, 7.725, 19.782], [10.046, 2.387, 17.123], [9.084, 4.855, 23.017], [7.322, 1.099, 17.569], [5.642, 8.128, 18.932], [2.08, 0.859, 21.432], [9.18, 5.952, 19.274], [0.616, 5.362, 19.269], [5.727, 1.153, 19.145], [2.084, 4.854, 23.017], [2.158, 1.202, 19.291], [5.586, 3.387, 21.622], [9.005, 7.968, 15.64], [3.834, 6.146, 23.383], [0.332, 2.269, 21.915], [3.848, 8.955, 23.444], [5.813, 8.509, 14.83], [7.51, 7.249, 19.79], [5.587, 4.856, 23.011], [7.342, 8.955, 23.442], [5.592, 8.639, 21.62], [2.082, 6.82, 19.08], [8.957, 4.127, 18.702], [9.085, 6.115, 21.436], [0.761, 3.747, 18.028], [7.536, 7.512, 14.314], [9.095, 10.108, 23.013], [9.096, 8.637, 21.629], [5.199, 8.356, 16.906], [3.646, 8.774, 14.938], [2.756, 0.687, 15.799], [0.347, 8.952, 23.449], [5.517, 6.242, 18.072], [4.083, 6.485, 16.62], [8.923, 8.958, 19.261], [7.337, 2.271, 21.911], [5.595, 10.104, 23.012], [7.046, 9.66, 19.314], [2.575, 7.736, 17.298], [5.589, 0.862, 21.43], [7.333, 6.148, 23.389], [7.342, 7.522, 21.916], [3.839, 0.896, 23.386], [2.083, 3.383, 21.632], [9.09, 0.862, 21.426], [2.078, 6.111, 21.434], [5.236, 4.974, 12.05], [8.008, 1.456, 15.122], [3.843, 7.57, 19.805], [7.561, 9.471, 15.914], [0.336, 6.144, 23.394], [2.093, 10.105, 23.018], [5.508, 0.389, 15.641], [9.084, 3.39, 21.624], [0.387, 2.239, 19.704], [0.56, 4.522, 11.644], [4.273, 2.547, 16.166], [6.61, 5.422, 13.757], [4.258, 2.94, 11.517], [0.528, 0.503, 16.381], [9.019, 7.501, 17.693], [3.785, 0.554, 13.635], [3.426, 3.13, 14.135], [2.822, 5.598, 15.103], [10.031, 6.424, 14.717], [1.897, 10.185, 18.126], [1.61, 7.679, 14.033], [3.02, 5.318, 18.159], [-0.016, 9.105, 15.246], [4.967, 4.449, 19.316]]}, "run_times": ["melt and quench of 2 cells with the learned potential PET-MAD, 64 runs (160 atoms): 1,913 to 5,039 s each on 4 vCPUs (AMD EPYC, Intel Xeon).", "r²SCAN relaxation, 128 runs (160 atoms): 140 to 830 s each on 16 vCPUs (AMD EPYC, Intel Xeon).", "HSE06 single point, 4 runs (160 atoms): 437 to 638 s each on 16 vCPUs (AMD EPYC)."]}